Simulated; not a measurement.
{"formula": "LaTe2", "space_group": "P4/nmm", "property": "surface energy and work function", "of": {"face": "(1 0 0)", "termination": "LaTe2, with LaTe2 at 2.28 Å beneath it as cut"}, "method": {"name": "r²SCAN+rVV10 on a slab", "program": "dft", "known_error": "In our r²SCAN tests, work functions were 0.2 eV too low on average and up to 0.7 (37 faces of 16 crystals), and five elements' mean surface energies within 21% of measurement; compounds' are untested."}, "notes": ["The surface stress is rough: in our test on one face of a metal, it went from 0.8 to 1.9 N/m with the mesh and the thickness.", "The cut breaks 14.3 La–Te (3.33 to 3.39 Å) and 4.8 Te–Te (3.22 Å) bonds per nm², for the two new faces together.", "The slab is bare and stoichiometric. A learned potential (PET-OMat) chose its cut and starting positions, from which r²SCAN+rVV10 relaxed it, with its middle held. A reconstruction may have been missed, and no other thickness was tried.", "The values leave out spin–orbit coupling.", "The remaining notes are on the crystal's structure and ground state.", "A measured crystal that otherwise matches it is reported with a distortion to a lower symmetry, which the calculated one lacks."], "values": {"surface_energy_J_per_m2": 0.82, "work_function_eV": 4.73, "tensile_surface_stress_averaged_over_directions_N_per_m": 0.5, "outer_atoms_move_out_from_slab_middle_A": {"La": -0.33, "Te": {"least": 0.01, "greatest": 0.21}}}, "structure": {"origin_choice": 2, "cell": {"a": 4.551, "c": 9.216}, "sites": [["La", "2c", 0.25, 0.25, 0.2731], ["Te", "2a", 0.75, 0.25, 0], ["Te", "2c", 0.25, 0.25, 0.6334]], "relaxed_in": "r²SCAN+rVV10", "starting_structure": "a calculated one from the Materials Project", "slab": {"atoms": 18, "thickness_A": 13.7, "surface_cell": {"a": 4.55, "b": 9.22, "gamma": 90.0}}}, "ground_state": {"method": "r²SCAN+rVV10", "program": "dft", "energy_above_hull_meV_per_atom": 0, "magnetic_order": "none"}, "notes_on_the_results": {"notes": ["Another cut of this face gives 0.74 J/m²."]}, "run_times": {"this_property": ["The learned potential PET-OMat, first guess at the structure, which DFT may not use (6 atoms): 10 s on 4 vCPUs (AMD EPYC).", "The learned potential PET-OMat, screening and relaxations of candidate slabs, 3 runs (at most 112 atoms): from 26 s (1 face) to 3.3 min (12 faces) on 16 vCPUs (AMD EPYC), summing to 4.4 min.", "r²SCAN+rVV10 relaxation in a fixed cell, 4 runs (cell with vacuum): from 9 s (12 atoms, 64 k-points, 4 steps) to 88 s (36 atoms, 16 k-points, 6 steps) on 16 vCPUs (AMD EPYC), summing to 2.9 min.", "r²SCAN+rVV10 single point, 7 runs: from 9 s (6 atoms, 1,152 k-points) to 85 s (36 atoms, 36 k-points, cell with vacuum) on 16 vCPUs (AMD EPYC), summing to 4.3 min.", "r²SCAN+rVV10 single point (6 atoms, 1,080 k-points): 35 s on 4 vCPUs (AMD EPYC).", "r²SCAN+rVV10 single point with band energies (36 atoms, 36 k-points, bands at 14 k-points, cell with vacuum): 1.9 min on 16 vCPUs (AMD EPYC).", "Together these used 3.7 vCPU-hours.", "These runs were for 4 cuts of its faces together."]}}